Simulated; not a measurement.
{"formula": "Ca2TeSe", "space_group": "R-3m", "property": "orbital make-up of the electronic states", "method": {"name": "r²SCAN+rVV10, with Löwdin's projections of the states", "program": "our DFT code", "known_error": "In our tests on 61 crystals, our DFT code and VASP agreed within 0.05 eV on a centre and 1 point on a share nine times in ten, but another choice of orbitals often changes a share by 10 to 60% of itself, and typically moves a centre by 0.1 eV, or by 0.3 for an early metal's d and 0.7 for a metal's p."}, "notes": ["Our DFT code projects the states on free atoms' orbitals, made orthogonal by Löwdin's method, and our own script averages over energy, so counts and shares are approximate.", "A shell's centre is the mean energy of the middle 80% of its filled states, over all its element's atoms, and its marks are the means around their 10% and 90% points. Its count includes its share of the bonds, so a formally empty shell has one too.", "Energies are from the valence-band top, and states are counted down to −17 eV. A shell may have gaps between its marks, so its centre is a mean and needn't be a level. Weight in a distant band can pull a mark far out, and the centre too.", "The shares of the highest filled and the lowest empty state are means over any states that are degenerate with them. Those within 0.3 eV can differ, since a flatter band nearby can outweigh that state.", "The rest of the states lies in shells that aren't named, such as most elements' outer s, or in no orbital, as between the atoms. Most metals' empty p shells aren't projected on, so their neighbours' counts and shares take in part of that weight.", "The empty d shell of Ca is projected on for the shares, and not for the counts.", "The d shell of Ca is wide enough to take in part of the neighbours' states, so its weight in the filled states can be too high.", "These states are calculated without spin–orbit coupling, which would split Se 4p and Te 5p.", "The remaining notes are on the crystal's structure and ground state.", "The gap in r²SCAN+rVV10 is typically 20 to 30% too narrow, by our tests.", "With spin–orbit coupling a gap in r²SCAN+rVV10 is usually too narrow, so it needn't be nearer the real one than the gap without."], "values": {"filled_shells": {"Te 5s": {"electrons_per_atom": 1.8, "centre_eV": -10.06, "lower_mark_eV": -10.3, "upper_mark_eV": -9.9}, "Te 5p": {"electrons_per_atom": 5.4, "centre_eV": -1.59, "lower_mark_eV": -2.9, "upper_mark_eV": -0.7}, "Se 4p": {"electrons_per_atom": 5.4, "centre_eV": -2.19, "lower_mark_eV": -3.2, "upper_mark_eV": -1.3}}, "shares_within_0.3_eV_of_the_valence_band_top_percent": {"Te 5p": 76, "Se 4p": 14, "Ca 3d": 9, "the rest": 1}, "shares_within_0.3_eV_of_the_conduction_band_bottom_percent": {"Ca 3d": 91, "Te 5p": 1, "Se 4p": 1, "the rest": 7}, "shares_of_the_highest_filled_state_percent": {"Te 5p": 77, "Se 4p": 18, "Ca 3d": 4, "the rest": 1}, "shares_of_the_lowest_empty_state_percent": {"Ca 3d": 93, "the rest": 7}}, "structure": {"cell": {"a": 4.328, "c": 21.281}, "sites": [["Ca", "6c", 0, 0, 0.2445], ["Te", "3a", 0, 0, 0], ["Se", "3b", 0, 0, 0.5]], "relaxed_in": "r²SCAN+rVV10", "starting_structure": "a calculated one from the Alexandria database"}, "ground_state": {"method": "r²SCAN+rVV10", "program": "our DFT code", "energy_above_hull_meV_per_atom": 21, "magnetic_order": "none"}, "run_times": {"this_property": ["Our DFT code, r²SCAN+rVV10 single point with density of states, 2 runs (4 atoms, 7×7×7 k-mesh, 15×15×15 k-mesh for the density of states): 9 to 10 s each on 16 vCPUs (AMD EPYC).", "Of these, the runs added for the analysis of the shells (methods run: r²SCAN+rVV10) used 2.4 vCPU-minutes.", "Of these, the runs added for the analysis of the band edges (methods run: r²SCAN+rVV10) used 2.7 vCPU-minutes.", "A calculation may also rest on runs that weren't added for it."]}}